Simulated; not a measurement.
{"formula": "W3NiIr4", "space_group": "I4/mmm", "property": "Mössbauer parameters", "of": {"nucleus": "193Ir"}, "method": {"name": "r²SCAN", "program": "dft", "known_error": "These runs use's own PAW data, which differ from the ground state's."}, "notes": ["Spin–orbit coupling is left out, which can move the gradients at and beside W and Ir. In our tests it moved some heavy elements' by next to nothing, and Bi's in Bi₂Se₃ by over half."], "structure": {"cell": {"a": 3.891, "c": 15.113}, "sites": [["W", "2a", 0, 0, 0], ["W", "4e", 0, 0, 0.2544], ["Ni", "2b", 0, 0, 0.5], ["Ir", "8g", 0, 0.5, 0.1215]], "relaxed_in": "r²SCAN", "starting_structure": "a calculated one from the Alexandria database"}, "values": {"sites": {"Ir": {"isomer_shift_mm_per_s": 0.78, "quadrupole_splitting_mm_per_s": -0.07, "Vzz_1e21_V_per_m2": -0.46, "asymmetry": 0.41, "Vzz_axis": "at right angles to c"}}}, "ground_state": {"method": "r²SCAN", "program": "dft", "energy_above_hull_meV_per_atom": 54, "magnetic_order": "none"}, "notes_on_the_results": {"notes": ["The parameters are for atoms at rest. Velocities are for the γ ray of 73 keV. The splitting has the sign of eQVzz, for the ground level's tabulated quadrupole moment Q of +751 mb (Stone, IAEA, INDC(NDS)-0833, 2021).", "At Ir, a coarser mesh of k-points changes the quadrupole splitting by 0.01 mm/s.", "By Löwdin's projections in the DFT code, Ir's d orbitals hold 7.90 electrons, and dxy + dx²−y² − (dxz + dyz)/2 − dz² is −0.02, with z along the axis of Vzz. These counts move charge from anions to cations, so they compare only between sites with like neighbours, and to about 0.03 electron. A positive imbalance makes Vzz more positive, but uneven p orbitals, which aren't counted, often outweigh it.", "The isomer shift is against Ir metal, from the density at the nucleus by a straight line that is fitted to the measured shifts of 7 sites. So few sites make the known error itself unsure, and five of them are complex ions, which we calculated in salts of our own choice."]}, "run_times": {"this_property": ["r²SCAN single point with electric field gradients (8 atoms, 3,456 k-points): 1.8 min on 4 vCPUs (Intel Xeon).", "r²SCAN single point with electric field gradients on a coarser k-mesh as a check (8 atoms, 1,728 k-points): 55 s on 4 vCPUs (Intel Xeon).", "r²SCAN single point (8 atoms, 800 k-points): 32 s on 4 vCPUs (Intel Xeon).", "Together these used 13 vCPU-minutes."]}}